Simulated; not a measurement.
{"formula": "CuAs2O4", "space_group": "P4_2/mbc", "property": "relaxed structure and ground state", "method": {"name": "r²SCANh", "program": "dft", "in_general": "The crystal is relaxed with density functional theory in a plane-wave PAW code, using r²SCANh, a hybrid of r²SCAN with a tenth of exact exchange, with spin. DFT starts from a learned potential's guess (PET-MAD or PET-OMat) where that lies near the starting structure, and from the starting structure too where the guess goes far. A few collinear magnetic orders are tried wherever a moment survives, and the relaxation keeps the starting symmetry unless such an order lowers it. All this is at 0 K, for perfectly ordered crystals, without zero-point energy, spin–orbit coupling, a Hubbard U or long-range dispersion forces. Here r²SCAN relaxes each crystal first and searches its magnetic orders. r²SCANh then relaxes it again on a coarser k-mesh, and its energy is corrected to the usual mesh by the change that r²SCAN shows between the two. That leaves an error of about 2 meV per atom in an insulator, and up to 20 in a metal. Where both functionals give a crystal no moments and a gap of over 0.15 eV, and r²SCAN shows that the coarser mesh displaces its structure, that is corrected in the same way."}, "values": {"volume_Å3_per_atom": 14.8, "density_g_per_cm3": 4.44, "formation_energy_eV_per_atom": -1.158, "band_gap_eV": 2.92, "least_direct_gap_eV": 3.14, "magnetic_order": "ferromagnetic", "net_spin_moment_μB_per_formula_unit": 1.0, "largest_atomic_spin_moment_μB": 0.74}, "structure": {"cell": {"a": 8.657, "c": 5.531}, "sites": [["Cu", "4d", 0, 0.5, 0.25], ["As", "8h", 0.1591, 0.2029, 0], ["O", "8g", 0.2049, 0.7049, 0.25], ["O", "8h", 0.1209, 0.4024, 0]], "relaxed_in": "r²SCANh", "starting_structure": "a measured one from the Crystallography Open Database", "before_relaxation": {"space_group": "P4_2/mbc", "cell": {"a": 8.592, "c": 5.573}, "sites": [["Cu", "4d", 0, 0.5, 0.25], ["As", "8h", 0.1613, 0.2008, 0], ["O", "8g", 0.2034, 0.7034, 0.25], ["O", "8h", 0.1246, 0.4029, 0]]}}, "measured": ["Measured at an unlisted temperature: a = 8.592 Å and c = 5.573 Å (Pertlik, Mineralogy and Petrology, 1975; COD 9009582). The relaxed volume is 0.8% larger. In the measured cell, the relaxed fractional coordinates put every atom within 0.04 Å of its measured place."], "notes_on_the_results": {"notes": ["Relaxed CuAs₂O₄: space group P4_2/mbc, 28 atoms in the primitive cell, 14.80 Å³ per atom, 4.44 g/cm³", "Neighbours: Cu has 6 O (4 at 1.93 and 2 at 2.51 Å). As has 3 O (1 at 1.76 and 2 at 1.82 Å) [AsO₃ trigonal pyramid]. O1 has 2 As at 1.82 Å (126° apart) and 1 Cu at 2.51 Å. O2 has 1 As at 1.76 Å and 2 Cu at 1.93 Å. The shortest Cu–Cu distance is 2.77 Å.", "Formation energy: −1.158 eV per atom, from fcc Cu (space group Fm-3m), grey As (space group R-3m) and O₂ molecules.", "Magnetism: undecided, since r²SCANh can't rank its best parallel and opposed orders. The results here are for the one that is ferromagnetic, with a net moment of 1.00 μB per formula unit (μ₀M = 0.112 T). The moments within atomic spheres, whose radii are about 0.4 of each atom's shortest bond and so grow with it, are Cu 0.74, O2 0.12 μB. r²SCAN searched the magnetic orders from 11 collinear starts, and its best with opposed spins was then relaxed in r²SCANh too. In r²SCANh that lies 0.5 meV per Cu above parallel spins, which is too little to rank them. In r²SCAN itself, the best order with opposed spins lies 1.0 meV per Cu above parallel spins.", "r²SCAN had relaxed the crystal to 14.93 Å³ per atom.", "Band gap (r²SCANh): 2.92 eV, indirect, from M to A. Both edges belong to the minority spin. The least direct gap within one spin is 3.14 eV, at M. On this structure r²SCAN's gap is 1.63 eV, and its least direct gap within one spin is 1.80 eV."]}, "run_times": {"this_calculation": ["r²SCAN single point, 9 runs: from 18 s (28 atoms, 8 k-points, spin-polarised) to 61 s (56 atoms, 4 k-points, spin-polarised) on 4 vCPUs (Intel Xeon), summing to 5.4 min.", "r²SCAN single point, 7 runs (spin-polarised): from 9 s (56 atoms, 8 k-points, light settings) to 44 s (56 atoms, 63 k-points) on 16 vCPUs, summing to 2.1 min.", "r²SCAN relaxation, 5 runs (spin-polarised): from 14 s (28 atoms, 128 k-points, 2 steps) to 90 s (56 atoms, 64 k-points, 6 steps) on 16 vCPUs, summing to 3.1 min.", "r²SCANh single point (28 atoms, 8 k-points, spin-polarised): 29 s on 16 vCPUs (AMD EPYC).", "r²SCANh single point (56 atoms, 4 k-points, spin-polarised): 77 s on 32 vCPUs (AMD EPYC).", "PBEsol+U single point, 4 runs (spin-polarised): from 19 s (28 atoms, 8 k-points) to 35 s (56 atoms, 4 k-points) on 4 vCPUs (Intel Xeon), summing to 1.9 min.", "PBEsol+U search for the lowest filling of the orbitals, 2 runs (spin-polarised, light settings): 2.1 min (56 atoms, 4 k-points) and 4.4 min (28 atoms, 8 k-points) on 4 vCPUs (Intel Xeon).", "r²SCANh single point (28 atoms, 8 k-points, spin-polarised): 1.8 min on 16 vCPUs (AMD EPYC).", "r²SCANh single point (56 atoms, 4 k-points, spin-polarised): 3.8 min on 32 vCPUs (AMD EPYC).", "r²SCANh relaxation (28 atoms, 8 k-points, spin-polarised, 7 steps): 1.9 min on 16 vCPUs (Intel Xeon).", "r²SCANh relaxation (56 atoms, 4 k-points, spin-polarised, 6 steps): 2.0 min on 32 vCPUs (AMD EPYC).", "r²SCAN single point with band energies, 2 runs (28 atoms, 90 k-points, spin-polarised): 14 s (bands at 6 k-points) and 22 s (bands at 25 k-points) on 16 vCPUs.", "r²SCANh single point with band energies (28 atoms, 16 k-points, bands at 1 k-point, spin-polarised): 70 s on 16 vCPUs (Intel Xeon).", "Together these used 7.7 vCPU-hours."]}}